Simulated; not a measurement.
{"step": "AlFI2* → AlFI* + I*", "face": "IrAl(110)", "about": "Part of a network of reactions for the thermal atomic layer deposition of IrAl on itself. The slab was cut from the crystal at rev-vdW-DF2's lattice (a = 3.006 Å), and is 6.5 Å thick, with its lowest 50% of atoms held and Al and Ir outermost. In rev-vdW-DF2 it had the lowest surface energy, by only 1 to 3%, of 8 endings of 5 low-index faces that aren't polar, each in its smallest cell, at chemical potentials midway between those of the film's equilibria with its two neighbouring solids. In rev-vdW-DF2's tests of this slab with Cl, CO and an adatom, a finer k-mesh than the energies' moved an energy of adsorption by up to 0.04 eV (2.2%), a wider cell (where the site was the same) by 0.02 eV (1.0%), and more held layers by 0.08 eV (4.1%), where the percentages are of those energies' mean size.", "method": "Plane-wave PAW DFT in our DFT code. rev-vdW-DF2 made the structures and vibrations, from starts that learned potentials proposed, and r²SCAN+rVV10, optB88-vdW and RPBE are single points on those structures. optB88-vdW is close kin to rev-vdW-DF2, so their agreement shows little, and RPBE has no dispersion, so it binds large fragments too weakly. A star marks what is adsorbed. Each fragment is alone in its cell on a clean face, where a film that grows is crowded and rough. Energies are electronic, with no zero-point energy unless they say so. The slab is Al32Ir32, with its lowest 32 atoms held, in a cell of 1.02 nm² by 22.5 Å, with a dipole correction. Its k-mesh is 2×2 shifted for structures and 3×3 for energies, which are extrapolated from a Gaussian smearing of 0.2 eV. Each energy had a search for lower electronic states. rev-vdW-DF2's also tested for a magnet, and the other methods have spin only where it found one. Wavenumbers are with the slab held still, so by the reduced mass the stretch of a bond to one of its atoms is too low, by up to about half where that atom is much the lighter. Reactants and products are each at their lowest found, and apart, from runs that aren't among those timed here. Free molecules and solids were relaxed in rev-vdW-DF2 too, in cells and meshes of their own, and each method has one cutoff for them and the slab. Atoms count as bonded within 1.22 times the sum of their covalent radii plus 0.1 Å, and hollows of different stacking aren't told apart.", "search": "The learned potential PET-MAD began 18 scans and 40 guesses with the bonds half made, and refined the lowest, which it also tried at 24 other places. Another learned potential climbed from 32 copies of the lowest tops. DFT tried 2 of the lowest paths, and a lower one may exist. Moves between sites and conformers are taken to be faster than the step. One calculator jumped between all these structures, which is the likely cause of any warning on its trajectory's energy.", "known_errors": ["Against 15 barriers of small molecules on Ru, Rh, Ir and NiAl, derived from measurements (three are those of functionals that match molecular beams, one of them RPBE), the mean absolute error was 0.41 eV (46% of the mean size) in rev-vdW-DF2, 0.50 (55%) in r²SCAN+rVV10, 0.35 (39%) in optB88-vdW and 0.16 (18%) in RPBE. On average rev-vdW-DF2 put the 7 from the gas 0.56 eV (77%) too low, the 5 splittings on the surface 0.29 eV (31%) too low and the 3 recombinations 0.28 eV (22%) too high. In rev-vdW-DF2, 29 differences between them of over 0.2 eV (0.87 on average) were 58% off, and 86% had the right sign. So rev-vdW-DF2 missed our pass mark (0.2 eV and 25%, with differences under 50% off and 85% right in sign). RPBE met it. Trends between faces are barely tested. No measured case had a halogen, a precursor or a large ligand, or was on Mo or a silicide.", "In all 26 whole reactions that were checked against tabulated enthalpies (of metal halides, carbonyls and RuO₄), all four methods put the way from the gaseous precursor to the film too far uphill, by a mean 1.6 to 1.9 eV a molecule (47% to 57% of the mean size). Their spread doesn't show this error, and how it's shared among the steps is unknown.", "A random 162 steps were searched again on PET-MAD alone, about three times as hard and from another seed. In rev-vdW-DF2 its top was over 0.1 eV lower (about 14% of a typical barrier) in 24, and that much higher in 11. Only 10 of the lower ones were converged saddles that lead to the products, and those were at most 0.5 eV lower.", "As a test of the program alone, VASP made r²SCAN+rVV10 single points on the same structures for 1099 steps of smaller fragments without spin. Its barriers differed from our DFT code's by a mean 0.004 eV (0.6% of their mean size), and by at most 0.03."], "outcome": "The top is a saddle that was converged on DFT's forces, with a negative curvature along its mode. DFT relaxations from its two sides gave the structures before and after it. Those could stop at 0.05 eV/Å, so either may be a shelf and no true minimum.", "top_above_the_reactants_eV": {"rev-vdW-DF2": 0.03, "r²SCAN+rVV10": 0.01, "optB88-vdW": 0.05, "RPBE": 0.06, "range": "0.05 eV, of values near zero (0.04 eV without RPBE)"}, "top_above_the_free_molecule_eV": {"rev-vdW-DF2": -3.15, "r²SCAN+rVV10": -3.52, "optB88-vdW": -3.04, "RPBE": -1.95, "range": "1.57 eV, 54% of their mean size (0.48 eV without RPBE)", "signs": "agree"}, "reaction_energy_eV": {"rev-vdW-DF2": -0.02, "r²SCAN+rVV10": -0.05, "optB88-vdW": 0.05, "RPBE": -0.02, "range": "0.10 eV, of values near zero (0.10 eV without RPBE)", "signs": "differ"}, "rates": {"about": "By transition-state theory, at kT/h over the highest in free energy of the top and the two sides, with no tunnelling, diffusion or count of equivalent paths. Where two fragments meet, a constant is per site, and is to be multiplied by both coverages. The adsorbate's atoms vibrate harmonically on a rigid slab, with imaginary modes and those under 50 cm⁻¹ raised to that, which understates the entropy of what is loosely bound.", "°C": [200, 300, 400], "forward": {"rev-vdW-DF2_zero_point_change_to_the_top_eV": -0.01, "rev-vdW-DF2_prefactor_over_the_top_at_300_°C_per_s": "2.3e+12", "log10_rate_constant_per_s": {"rev-vdW-DF2": [12.1, 12.2, 12.2], "r²SCAN+rVV10": [12.3, 12.3, 12.4], "optB88-vdW": [11.9, 12.0, 12.0], "RPBE": [11.7, 11.8, 11.9], "range": [0.6, 0.5, 0.5], "range_without_RPBE": [0.4, 0.3, 0.4]}}, "backward": {"rev-vdW-DF2_zero_point_change_to_the_top_eV": 0.0, "rev-vdW-DF2_prefactor_over_the_top_at_300_°C_per_s": "1.3e+12", "log10_rate_constant_per_s": {"rev-vdW-DF2": [11.7, 11.7, 11.8], "r²SCAN+rVV10": [11.5, 11.7, 11.7], "optB88-vdW": [12.1, 12.1, 12.1], "RPBE": [11.3, 11.4, 11.5], "range": [0.8, 0.7, 0.6], "range_without_RPBE": [0.6, 0.4, 0.4]}}, "from_the_gas": {"about": "Of an ideal gas that is trapped at every collision, and then either leaves or takes this step, on 15 sites a nm².", "collisions_per_site_and_s_at_10_Pa": [4700.0, 4200.0, 3900.0], "log10_chance_per_collision": {"rev-vdW-DF2": [0.0, 0.0, 0.0], "r²SCAN+rVV10": [0.0, 0.0, 0.0], "optB88-vdW": [0.0, 0.0, 0.0], "RPBE": [0.0, 0.0, 0.0], "range": [0.0, 0.0, 0.0], "range_without_RPBE": [0.0, 0.0, 0.0]}}}, "in_rev-vdW-DF2": {"apart": {"AlFI2*": "Al to 1 Al and 1 Ir; I to 1 Ir; I to 1 Al and 1 Ir", "AlFI*": "Al to 2 Al and 1 Ir; I to 1 Ir", "I*": "I to 1 Al and 2 Ir"}, "along_the_path": {"before": {"eV_against_the_top_on_the_structures_mesh": -0.04, "parting_Al1–I4_Å": 2.95, "bonded": "Al to 1 Al and 1 Ir; I to 1 Ir; I to 1 Al and 1 Ir"}, "top": {"eV_against_the_top_on_the_structures_mesh": 0.0, "parting_Al1–I4_Å": 3.24, "bonded": "Al to 1 Al and 1 Ir; I to 1 Ir; I to 1 Al and 1 Ir"}, "after": {"eV_against_the_top_on_the_structures_mesh": -0.05, "parting_Al1–I4_Å": 3.71, "bonded": "Al to 1 Al and 1 Ir; I to 1 Ir; I to 1 Al and 2 Ir"}}, "at_the_top": {"bonds_to_the_slab_Å": {"Al1–Ir(s)": [2.38], "Al1–Al(s)": [3.09], "I3–Ir(s)": [2.79], "I4–Ir(s)": [2.76], "I4–Al(s)": [2.9]}, "own_bonds_Å": {"Al1–F2": 1.66, "Al1–I3": 2.7, "Al1–I4": 3.24}, "bader_charge_e": 0.43, "bader_charges_e": {"Al1": 2.07, "F2": -0.88, "I3": -0.44, "I4": -0.32}, "work_function_eV": {"clean": 5.22, "with_it": 5.26}, "d_band_centre_of_the_bonded_atoms_when_clean_eV": -1.69, "largest_move_of_a_slab_atom_Å": 0.16, "wavenumbers_cm-1": "22i 37 47 64 65 101 110 123 143 192 300 809", "structure_Å": "Al1 0.00 0.00 2.15; F2 -0.46 -0.62 3.62; I3 1.16 2.39 2.63; I4 2.94 -1.36 2.29; Al(s) 2.05 -0.10 -0.16; Ir(s) -0.53 -0.13 -0.17; Ir(s) 1.23 2.37 -0.15; Ir(s) 3.01 -2.55 -0.20"}}, "notes": ["No barrier was sought between the gas and its adsorbed state."], "run_times": ["a search for a fragment's poses with the learned potential PET-MAD (68 atoms): 294 s on 16 vCPUs (AMD EPYC).", "a search for a step's saddles with the learned potential PET-MAD (68 atoms): 531 s on 16 vCPUs (AMD EPYC).", "rev-vdW-DF2 search for a saddle and its ends in our DFT code, with the learned potential PET-MAD choosing the steps (68 atoms): 550 s on 16 vCPUs (Intel Xeon).", "rev-vdW-DF2 relaxation of a slab in our DFT code (64 atoms): 18 s on 16 vCPUs (AMD EPYC).", "rev-vdW-DF2 single point on a slab in our DFT code, with a search for lower electronic states, 3 runs (64 to 68 atoms): 18 to 638 s each on 16 vCPUs (AMD EPYC, Intel Xeon).", "r²SCAN+rVV10 single point on a slab in our DFT code, with a search for lower electronic states, 2 runs (64 to 68 atoms): 67 to 100 s each on 16 vCPUs (AMD EPYC).", "optB88-vdW single point on a slab in our DFT code, with a search for lower electronic states, 2 runs (64 to 68 atoms): 24 to 44 s each on 16 vCPUs (AMD EPYC).", "RPBE single point on a slab in our DFT code, with a search for lower electronic states, 2 runs (64 to 68 atoms): 18 to 37 s each on 16 vCPUs (AMD EPYC).", "searches for saddles and their ends with a learned potential, and not DFT (68 atoms): 5 s on one shared H100.", "rev-vdW-DF2 force constants of an adsorbate by finite differences in our DFT code (68 atoms): 182 s on 16 vCPUs (AMD EPYC)."]}